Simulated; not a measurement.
{"title": "Selective deposition: binding and first reactions of MeSH [methanethiol] on methylated amorphous SiO₂ (a model of SiOCH), with 2.8 Si–CH₃ and 1.4 OH per nm²", "notation": "A star marks what is bound to the surface.", "series": [{"series": "Selective deposition: MeSH [methanethiol] on each surface", "what_changes": "the surface"}, {"series": "Selective deposition: each inhibitor on methylated amorphous SiO₂ (a model of SiOCH), with 2.8 Si–CH₃ and 1.4 OH per nm²", "what_changes": "the inhibitor"}], "method": {"slab": "The slab was cut from a glass that the learned potential PET-MAD-S 1.6 quenched from the melt, and that r²SCAN+rVV10 relaxed to zero stress. Its lower part is held, and the cut bonds there are capped with H or OH. That potential chose which silanols to condense, and CH₃ then took the place of four of the six OH that were left. One OH lies in the open, and the other is sheltered, on a Si that also bears a CH₃. r²SCAN+rVV10 relaxed that, and found none of a learned potential's annealed forms lower. For this record DFT relaxed all but the 34 held atoms of the slab's 109 (Si₂₉C₄H₂₀O₅₆), in a periodic cell of 12.05 by 12.04 Å at 91° (1.45 nm²) that is 30 Å high.", "dft": "Plane-wave PAW DFT, with a cutoff of 540 eV (around which the plane waves fade out), the Γ point alone, Gaussian smearing of 0.01 eV and a dipole correction. Each gas is one molecule in a box, at the same cutoff. Structures were converged on r²SCAN+rVV10's own forces, to 0.03 eV/Å unless a doubt says otherwise, by our optimiser, in which a learned potential only chooses the next point. Each energy is then a single point with a search for lower electronic states, magnetic ones included. The values in HSE06-D3(BJ), optB88-vdW, rev-vdW-DF2 and ωB97M-V are such single points on r²SCAN+rVV10's structures, and not those methods' own minima or saddles.", "search_for_poses": "Poses of the whole molecule were proposed by the learned potential PET-MAD-S 1.6.0 and another learned potential, from 208 starts and by brief heating. DFT relaxed 6 of the lowest. The bound state is the lowest that stayed whole, of those and of the reactions' own starts, and a lower one may exist.", "search_for_reactions": "The sorts of reaction were chosen by rule, from the molecule's groups and the face's sites. Each was searched with the potential PET-MAD (PET-MAD-S 1.6, learned from r²SCAN without spin), with D3(BJ) added, from many docked starts at a few sites of each kind and from the lowest poses, by climbing from half-made bonds and by driving them. A second search with a learned potential proposed further paths. DFT followed the likeliest paths of the likeliest sorts, going by their tops and by how firmly their products are held. A product is its own path's, and a lower one may lie at another site. A saddle has a negative curvature in DFT, and was followed down on both sides. No barrier was searched for between the gas, the bound state and a path's own start. A lower path, or another reaction altogether, may exist.", "warnings": "The optimiser's points go through the program's interface for dynamics, which can warn of a trajectory's energy whenever the search jumps to an unrelated structure. A real change of electronic state at a given structure shows against its single point, and is then listed as a doubt.", "states": "All of these are r²SCAN+rVV10's, unless a key names another method. An atom's number is its place in the cell, and a bonded neighbour is any atom within about 1.3 times the sum of the covalent radii, which at a saddle can be a mere contact. Energies count from the surface before the step, with any arriving gas far away. An imaginary wavenumber is from DFT's curvature along a direction that the optimiser's model gave, so its size is a lower limit. A slab's gap and edges are those of the whole thin slab at its k-points, surface states and underside included, so they aren't the material's own. Where a molecule has no bound empty level, its LUMO is a state of its box. The dipole is the whole cell's, and is positive where its positive end is on top. Lists of vibrations hold the other atoms still, and so can give a smaller imaginary one. Positions are those of the molecule and the atoms that hold it, with the vacuum along +z."}, "known_errors": ["This method's transition states missed our check against measurements: r²SCAN+rVV10 put 18 of 19, mostly of small molecules on silicon and metals, lower against the gas than experiments do, and was off by 0.38 eV on average (76% of their mean size, or 3.7 decades in a rate at 250 °C), and rev-vdW-DF2 by 0.30 eV (59%). A second check judged r²SCAN+rVV10's mean errors by pass marks that we fixed beforehand. Its measurements are mostly of small molecules, and its desorptions mostly of weakly bound ones, near 200 K. The 55 free-energy barriers to desorption from metals were 22% off, mostly too high, which passes, but is no better than guessing one value for all (rev-vdW-DF2 was 30% off, mostly too low, and misses). Without Au and Ag r²SCAN+rVV10's error is 32%, which would miss. The 31 on bare oxides and graphite were 18% off, which passes (rev-vdW-DF2 was 29% off, and misses). The 20 prefactors of desorption were 1.5 decades off, mostly too high, which only just passes, but is no better than guessing one value for all. The 16 free-energy barriers to a first reaction on metals were 26% off, mostly too low, which misses (rev-vdW-DF2 was 26% off, mostly too low, and misses). The 14 free-energy barriers to a layer's decomposition on metals were 51% off, mostly too high, which misses, and is no better than guessing one value for all (rev-vdW-DF2 was 50% off, and misses). The worst was four times too high, in a perfect layer that left its fragments no free site, and 3 more layers gave no value. The 10 chances that a precursor reacts at a collision were 4.2 decades off, too high in 8, which misses, and is no better than guessing one value for all (rev-vdW-DF2 was 4.0 decades off, too high in 8, and misses). About half of those references are our estimates from the dose that saturates a face, whereas the calculation is for its best site. The 12 chances that H₂ or CH₄ reacts at a collision with a metal were 1.6 decades off, too high in 12, which passes (rev-vdW-DF2 was 1.0 decades off, too high in 10, and passes). The 43 full layers' densities were 27% off, which misses. On metals the outcome was right for 42 of 43 molecules that react on heating, and 18 of 27 that leave whole, which misses. Another 5 of its slowest cases hadn't ended. No rate was checked for a precursor of Mo, Ru or Hf, on a native oxide, or for any precursor on a layer.", "In r²SCAN+rVV10, 39 bound states moved by 0.02 eV on average (1% of the binding), and by 0.2 eV at most. The tops of 34 fastest reactions moved by 0.11 eV (11% of the barrier): four were lower by 0.1 to 0.5 eV, and three were higher, the worst by 0.8 and 1.2 eV. Once a slower reaction's top fell by 0.5 eV, which made it the fastest. Both searches share their potentials and their rules for sites, so they can miss the same path.", "Outside the rates, energies are electronic ones, extrapolated to no smearing, with no zero-point, thermal or entropy terms and no spin–orbit coupling. They hold for this slab and coverage, and the slab's size wasn't varied for this case.", "The face is one ideal slab, without steps, defects or impurities other than any that its description names, and it carries one such molecule in each cell.", "These are calculated steps on ideal slabs, and no forecast of whether or where a film grows, even where the methods agree. A rule that we built on such steps called 22 of 50 published cases of selective deposition rightly (44%), where always saying “no selectivity” gets 25.", "The SiOCH slab may not be in its lowest form. "], "doubts": ["This is one patch of 1.5 nm² of one glass, whose sites differ from each other and from other patches'. It has strained small rings, and hollows about 5 Å deep. Its methyls are all on top, where a real low-k film also has them inside, and often pores."], "binding": {"value": {"quantity": "adsorption energy, which is negative where it binds. With its sign turned it's the barrier to desorption, if none lies in the way of adsorption", "eV": {"r²SCAN+rVV10": -0.55, "HSE06-D3(BJ)": -0.63, "optB88-vdW": -0.66, "rev-vdW-DF2": -0.55, "ωB97M-V": -0.54}, "agreement": "The slab's 5 methods with dispersion agree on the sign, and span 0.12 eV, or 22% of r²SCAN+rVV10's value."}, "relaxed_poses_above_the_lowest_in_r²SCAN+rVV10_eV": "0.00, 0.00, 0.01, 0.10, 0.10, 0.11. These are the relaxations' own energies, before any search for a lower magnetic state.", "held_by": "1 hydrogen bond between its S and the face's H", "shortest_distances_Å": {"its S to the face's H": 2.3}, "states": {"the surface alone": {"bonded_neighbours_Å": {"Si52": "O54 1.60, O33 1.61, O61 1.62, O53 1.64", "H107": "O106 0.96"}, "bader_charges_e": {"Si52": 3.37, "H107": 0.61}, "gap_eV": {"r²SCAN+rVV10": 6.29, "HSE06-D3(BJ)": 7.33}, "band_edges_from_the_vacuum_eV": {"r²SCAN+rVV10": {"highest_filled": -7.73, "lowest_empty": -1.43}, "HSE06-D3(BJ)": {"highest_filled": -8.57, "lowest_empty": -1.24}}, "dipole_e_Å": -0.13}, "the free molecule": {"bonded_neighbours_Å": {"S111": "H115 1.34, C110 1.81", "H115": "S111 1.34"}, "bader_charges_e": {"S111": 0.02, "H115": -0.05}, "homo_lumo_gap_eV": {"r²SCAN+rVV10": 5.39, "HSE06-D3(BJ)": 5.77}}, "the bound molecule": {"bonded_neighbours_Å": {"Si52": "O54 1.60, O33 1.61, O61 1.62, O53 1.64", "H107": "O106 0.98", "S111": "H115 1.34, C110 1.82", "H115": "S111 1.34"}, "bader_charges_e": {"Si52": 3.37, "H107": 0.61, "S111": -0.02, "H115": -0.01, "sum over the atoms from the gas": 0.05}, "gap_eV": {"r²SCAN+rVV10": 4.88, "HSE06-D3(BJ)": 5.67}, "dipole_e_Å": -0.11}}, "vibrations": {"method": "r²SCAN+rVV10, harmonic, with imaginary wavenumbers written as negative", "moving_atoms": "CH4S", "zero_point_energy_less_the_reactants_eV": 0.04, "wavenumbers_per_cm": [3154, 3144, 3049, 2691, 1477, 1464, 1350, 1090, 980, 790, 702, 363, 161, 102, 81, 68, 54, 33]}, "positions_Å": "O33 14.54 -0.22 10.69; Si52 14.05 0.29 12.13; O53 14.02 1.93 12.22; O54 12.54 -0.20 12.33; O61 14.97 -0.41 13.26; O106 11.17 0.91 15.87; H107 12.09 1.23 15.82; C110 15.03 0.79 16.86; S111 14.21 2.10 15.89; H112 14.66 -0.19 16.59; H113 16.10 0.84 16.71; H114 14.79 0.99 17.90; H115 14.73 1.77 14.70"}, "reactions": [{"sort": "condensation of its S–H with the face's O–H group", "equation": "OH* + MeSH → SMe* + H₂O", "reacting_bonds": {"where_the_path's_search_began": "in place of an OH bonded to one Si, with the molecule's hydrogen going straight to the OH", "bonds_to_form": ["H115–O106", "Si71–S111"], "bonds_to_break": ["S111–H115", "Si71–O106"]}, "outcome": "One saddle was found on the path.", "values": [{"quantity": "barrier, from the bound molecule to the highest saddle", "eV": {"r²SCAN+rVV10": 1.6, "HSE06-D3(BJ)": 1.66, "optB88-vdW": 1.66, "rev-vdW-DF2": 1.57, "ωB97M-V": 1.75}, "agreement": "The slab's 5 methods with dispersion span 0.18 eV, or 11% of r²SCAN+rVV10's value."}, {"quantity": "energy of the highest saddle, from the reactants apart", "eV": {"r²SCAN+rVV10": 1.05, "HSE06-D3(BJ)": 1.03, "optB88-vdW": 1.0, "rev-vdW-DF2": 1.02, "ωB97M-V": 1.21}, "agreement": "The slab's 5 methods with dispersion agree on the sign, and span 0.21 eV, or 20% of r²SCAN+rVV10's value."}, {"quantity": "reaction energy with all the products on the surface, from the reactants apart", "eV": {"r²SCAN+rVV10": 0.1, "HSE06-D3(BJ)": 0.01, "optB88-vdW": 0.01, "rev-vdW-DF2": 0.11, "ωB97M-V": 0.12}, "agreement": "The slab's 5 methods with dispersion agree on the sign, and span 0.11 eV, or 110% of r²SCAN+rVV10's value."}, {"quantity": "reaction energy with the by-product in the gas, from the reactants apart", "eV": {"r²SCAN+rVV10": 0.44, "HSE06-D3(BJ)": 0.31, "optB88-vdW": 0.36, "rev-vdW-DF2": 0.39, "ωB97M-V": 0.42}, "agreement": "The slab's 5 methods with dispersion agree on the sign, and span 0.13 eV, or 30% of r²SCAN+rVV10's value."}, {"quantity": "desorption energy of the by-product, which includes the surface's relaxation afterwards, with no barrier searched for", "eV": {"r²SCAN+rVV10": 0.34, "HSE06-D3(BJ)": 0.3, "optB88-vdW": 0.34, "rev-vdW-DF2": 0.28, "ωB97M-V": 0.31}, "agreement": "The slab's 5 methods with dispersion agree on the sign, and span 0.06 eV, or 18% of r²SCAN+rVV10's value."}], "states": [{"state": "the path's start", "is": "a minimum", "energy_eV": -0.45, "lengths_Å": {"H115–O106": 3.66, "Si71–S111": 3.94, "S111–H115": 1.34, "Si71–O106": 1.61}, "bonded_neighbours_Å": {"Si71": "O106 1.61, O78 1.62, O65 1.62, O66 1.65", "O106": "H107 0.97, Si71 1.61", "S111": "H115 1.34, C110 1.82", "H115": "S111 1.34"}, "bader_charges_e": {"Si71": 3.35, "O106": -1.46, "S111": -0.01, "H115": -0.04, "sum over the atoms from the gas": 0.04}, "gap_eV": {"r²SCAN+rVV10": 5.14, "HSE06-D3(BJ)": 5.92}, "dipole_e_Å": 0.07}, {"state": "the saddle", "is": "a saddle", "energy_eV": 1.05, "lengths_Å": {"H115–O106": 1.12, "Si71–S111": 2.4, "S111–H115": 1.76, "Si71–O106": 1.8}, "angles_deg": {"S111–H115–O106": 128, "Si71–O106–H115": 94, "H115–S111–Si71": 61, "O106–Si71–S111": 75}, "imaginary_wavenumber_per_cm": 602, "bonded_neighbours_Å": {"Si71": "O78 1.63, O66 1.66, O65 1.67, O106 1.80, S111 2.40", "O106": "H107 0.97, H115 1.12, Si71 1.80", "S111": "C110 1.81, Si71 2.40", "H115": "O106 1.12"}, "bader_charges_e": {"Si71": 3.27, "O106": -1.33, "S111": -0.59, "H115": 0.54}, "gap_eV": {"r²SCAN+rVV10": 4.75, "HSE06-D3(BJ)": 5.47}, "dipole_e_Å": 0.0}, {"state": "the path's end", "is": "a minimum", "energy_eV": 0.1, "lengths_Å": {"H115–O106": 0.97, "Si71–S111": 2.11, "S111–H115": 2.57, "Si71–O106": 4.21}, "bonded_neighbours_Å": {"Si71": "O78 1.61, O65 1.63, O66 1.65, S111 2.11", "O106": "H107 0.96, H115 0.97", "S111": "C110 1.83, Si71 2.11", "H115": "O106 0.97"}, "bader_charges_e": {"Si71": 3.23, "O106": -1.16, "S111": -0.78, "H115": 0.57}, "gap_eV": {"r²SCAN+rVV10": 4.92, "HSE06-D3(BJ)": 5.71}, "dipole_e_Å": -0.23}, {"state": "the surface after the step", "is": "a minimum", "lengths_Å": {"Si71–S111": 2.1}, "bonded_neighbours_Å": {"Si71": "O78 1.61, O65 1.62, O66 1.65, S111 2.10", "S111": "C110 1.82, Si71 2.10"}, "bader_charges_e": {"Si71": 3.23, "S111": -0.77}, "gap_eV": {"r²SCAN+rVV10": 4.8, "HSE06-D3(BJ)": 5.58}, "band_edges_from_the_vacuum_eV": {"r²SCAN+rVV10": {"highest_filled": -6.21, "lowest_empty": -1.41}, "HSE06-D3(BJ)": {"highest_filled": -6.78, "lowest_empty": -1.2}}, "dipole_e_Å": -0.14}, {"state": "the leaving gas", "is": "a molecule of H₂O", "lengths_Å": {"H115–O106": 0.96}, "bonded_neighbours_Å": {"O106": "H115 0.96, H107 0.96", "H115": "O106 0.96"}, "bader_charges_e": {"O106": -1.13, "H115": 0.57}, "homo_lumo_gap_eV": {"r²SCAN+rVV10": 7.22, "HSE06-D3(BJ)": 7.97}}], "vibrations_at_its_top": {"method": "r²SCAN+rVV10, harmonic, with imaginary wavenumbers written as negative", "moving_atoms": "CH5OSSi", "zero_point_energy_less_the_reactants_eV": 0.0, "wavenumbers_per_cm": [3699, 3146, 3128, 3041, 1879, 1470, 1466, 1342, 1149, 981, 974, 846, 802, 723, 673, 542, 519, 406, 340, 247, 181, 172, 151, 108, 95, 66, -590]}, "positions_Å": {"the saddle": "O65 10.75 1.70 13.43; O66 10.63 -0.81 13.95; Si71 10.29 0.65 14.65; O78 8.80 1.28 14.85; O106 11.69 1.29 15.59; H107 12.01 2.19 15.44; C110 11.06 -1.78 16.82; S111 10.04 -0.29 16.84; H112 12.05 -1.58 16.43; H113 11.15 -2.16 17.84; H114 10.58 -2.53 16.20; H115 11.30 0.91 16.57", "the surface after the step": "O65 10.76 1.79 13.43; O66 10.60 -0.80 13.90; Si71 10.28 0.69 14.52; O78 8.73 1.05 14.80; C110 12.67 -0.22 16.18; S111 11.24 0.89 16.38; H112 13.30 0.07 15.34; H113 13.25 -0.15 17.09; H114 12.33 -1.25 16.05"}}, {"sort": "scission of its S–H bond", "equation": "MeSH → SMe* + H*, by S–H scission, opening one of the face's Si–O bonds", "reacting_bonds": {"where_the_path's_search_began": "with the molecule's H brought to an O atom bonded to two Si, and its S to a Si atom bonded to four O, across the bond between those", "bonds_to_form": ["H115–O89", "S111–Si62"], "bonds_to_break": ["S111–H115", "O89–Si62"]}, "outcome": "One saddle was found on the path.", "values": [{"quantity": "barrier, from the bound molecule to the highest saddle", "eV": {"r²SCAN+rVV10": 1.44, "HSE06-D3(BJ)": 1.45, "optB88-vdW": 1.52, "rev-vdW-DF2": 1.47, "ωB97M-V": 1.61}, "agreement": "The slab's 5 methods with dispersion span 0.17 eV, or 12% of r²SCAN+rVV10's value."}, {"quantity": "energy of the highest saddle, from the reactants apart", "eV": {"r²SCAN+rVV10": 0.89, "HSE06-D3(BJ)": 0.82, "optB88-vdW": 0.85, "rev-vdW-DF2": 0.92, "ωB97M-V": 1.07}, "agreement": "The slab's 5 methods with dispersion agree on the sign, and span 0.25 eV, or 28% of r²SCAN+rVV10's value."}, {"quantity": "reaction energy with all the products on the surface, from the reactants apart", "eV": {"r²SCAN+rVV10": -0.29, "HSE06-D3(BJ)": -0.38, "optB88-vdW": -0.23, "rev-vdW-DF2": -0.11, "ωB97M-V": -0.28}, "agreement": "The slab's 5 methods with dispersion agree on the sign, and span 0.27 eV, or 93% of r²SCAN+rVV10's value."}], "states": [{"state": "the saddle", "is": "a saddle", "energy_eV": 0.89, "lengths_Å": {"H115–O89": 1.28, "S111–Si62": 2.32, "S111–H115": 1.58, "O89–Si62": 1.83}, "angles_deg": {"S111–H115–O89": 127, "Si62–O89–H115": 87, "H115–S111–Si62": 64, "O89–Si62–S111": 75}, "imaginary_wavenumber_per_cm": 1119, "bonded_neighbours_Å": {"Si62": "O68 1.64, O56 1.66, O49 1.67, O89 1.83, S111 2.32", "O89": "Si75 1.63, Si62 1.83", "S111": "H115 1.58, C110 1.81, Si62 2.32", "H115": "S111 1.58"}, "bader_charges_e": {"Si62": 3.27, "O89": -1.56, "S111": -0.57, "H115": 0.44, "sum over the atoms from the gas": -0.02}, "gap_eV": {"r²SCAN+rVV10": 5.64, "HSE06-D3(BJ)": 6.42}, "dipole_e_Å": 0.03}, {"state": "the path's end", "is": "a minimum", "energy_eV": -0.29, "lengths_Å": {"H115–O89": 0.97, "S111–Si62": 2.11, "S111–H115": 3.67, "O89–Si62": 3.32}, "bonded_neighbours_Å": {"Si62": "O56 1.60, O68 1.61, O49 1.66, S111 2.11", "O89": "H115 0.97, Si75 1.61", "S111": "C110 1.84, Si62 2.11", "H115": "O89 0.97"}, "bader_charges_e": {"Si62": 3.22, "O89": -1.52, "S111": -0.79, "H115": 0.67, "sum over the atoms from the gas": -0.02}, "gap_eV": {"r²SCAN+rVV10": 4.99, "HSE06-D3(BJ)": 5.73}, "dipole_e_Å": -0.25}]}], "rates": {"about": "Rates are by transition-state theory, from each named method's energies on r²SCAN+rVV10's structures, with a value for each temperature. The spread is the range of the methods' logarithms. rev-vdW-DF2 and optB88-vdW are close kin, so their agreement shows little. Gases are ideal, with their translation, rigid rotation, symmetry number and spin. Calculated vibrations are r²SCAN+rVV10's harmonic ones, of the whole molecule and of the surface's light atoms that it engages. A small imaginary one counts as real, and any under 50 cm⁻¹ is raised to that. Estimated vibrations come from a rule of ours, which turns a gas's rigid motions into soft vibrations and is fitted to calculated ones, so their prefactors are only typical ones. On 919 calculated states, most of them outside that fit, it misses the free energy's thermal part by 12% on average (about 13-fold in a rate at 280 °C), and by far more with bulky ligands, so it's shifted to match a like calculated state where there is one. Every site is taken to cover 0.2 nm², to match the calculated one, to ignore its neighbours and to trap each molecule that strikes it while it's empty. Desorption follows from that by detailed balance. “At once” marks a constant over kT/h, about 10¹³ s⁻¹, where this theory fails and no spread is given. A reaction's rate is how fast an unreacted site is converted for good, if that were its only reaction. A product can fall back until its by-product leaves, or until a further step uses it up, which is assumed to take a second. Only the time that a site spends unreacted is counted, so a rate can exceed that step's. The rate includes the wait for a molecule, so it can't exceed the collisions, and methods that all reach that limit may still differ on the barrier. Tunnelling, other conformers and a weakly bound molecule's free gliding are left out, so the spread isn't the whole error. These are single steps on an ideal face, and not rates of growth.", "celsius": [150, 250, 350, 450], "gas_pressure_Pa": 10, "log10_collisions_with_a_site_per_second": [4.6, 4.5, 4.5, 4.5], "the_whole_molecule": {"vibrations": "calculated", "entropy_of_adsorption_J_per_mol_K_at_250_C_and_1_bar": -139, "desorption": {"log10_prefactor_per_second_at_250_C": 15.5, "arrhenius_activation_energy_eV_at_250_C": {"r²SCAN+rVV10": 0.43, "rev-vdW-DF2": 0.43, "optB88-vdW": 0.55, "HSE06-D3(BJ)": 0.52, "ωB97M-V": 0.43}, "log10_rate_constant_per_second": {"r²SCAN+rVV10": [10.3, 11.4, 12.0, 12.5], "rev-vdW-DF2": [10.4, 11.4, 12.0, 12.5], "optB88-vdW": [9.0, 10.3, 11.1, 11.7], "HSE06-D3(BJ)": [9.4, 10.6, 11.4, 11.9], "ωB97M-V": [10.4, 11.4, 12.1, 12.5], "spread": [1.4, 1.1, 1.0, 0.8]}}, "log10_share_of_sites_taken_if_it_did_not_react": {"r²SCAN+rVV10": [-5.8, -6.8, -7.5, -8.0], "rev-vdW-DF2": [-5.8, -6.9, -7.6, -8.0], "optB88-vdW": [-4.4, -5.8, -6.6, -7.2], "HSE06-D3(BJ)": [-4.8, -6.1, -6.9, -7.4], "ωB97M-V": [-5.9, -6.9, -7.6, -8.1], "spread": [1.5, 1.1, 1.0, 0.9]}}, "reactions": [{"equation": "OH* + MeSH → SMe* + H₂O", "vibrations": "calculated and estimated", "over_its_transition_state_from_the_bound_molecule": {"log10_prefactor_per_second_at_250_C": 11.2, "arrhenius_activation_energy_eV_at_250_C": {"r²SCAN+rVV10": 1.54, "rev-vdW-DF2": 1.51, "optB88-vdW": 1.61, "HSE06-D3(BJ)": 1.61, "ωB97M-V": 1.69}, "log10_rate_constant_per_second": {"r²SCAN+rVV10": [-7.2, -3.7, -1.3, 0.5], "rev-vdW-DF2": [-6.8, -3.4, -1.0, 0.7], "optB88-vdW": [-7.9, -4.3, -1.8, 0.0], "HSE06-D3(BJ)": [-8.0, -4.3, -1.8, 0.0], "ωB97M-V": [-9.0, -5.1, -2.5, -0.6], "spread": [2.2, 1.7, 1.5, 1.3]}}, "log10_reverse_rate_constant_per_second": {"r²SCAN+rVV10": [2.4, 4.6, 6.0, 7.1], "rev-vdW-DF2": [2.8, 4.9, 6.3, 7.3], "optB88-vdW": [1.9, 4.2, 5.7, 6.8], "HSE06-D3(BJ)": [1.6, 3.9, 5.4, 6.6], "ωB97M-V": [0.7, 3.2, 4.9, 6.1], "spread": [2.1, 1.7, 1.4, 1.2]}, "desorption_of_its_by_product": "at once", "log10_chance_that_a_colliding_molecule_reacts_before_it_leaves": {"r²SCAN+rVV10": [-17.5, -15.0, -13.3, -12.0], "rev-vdW-DF2": [-17.2, -14.8, -13.1, -11.8], "optB88-vdW": [-17.0, -14.6, -12.9, -11.7], "HSE06-D3(BJ)": [-17.3, -14.9, -13.2, -11.9], "ωB97M-V": [-19.4, -16.5, -14.6, -13.1], "spread": [2.4, 1.9, 1.7, 1.4]}, "log10_rate_per_site_per_second_if_it_were_the_only_reaction": {"r²SCAN+rVV10": [-12.9, -10.5, -8.8, -7.6], "rev-vdW-DF2": [-12.6, -10.2, -8.6, -7.4], "optB88-vdW": [-12.4, -10.0, -8.4, -7.2], "HSE06-D3(BJ)": [-12.8, -10.3, -8.7, -7.5], "ωB97M-V": [-14.8, -12.0, -10.1, -8.7], "spread": [2.4, 2.0, 1.7, 1.5]}}, {"equation": "MeSH → SMe* + H*, by S–H scission, opening one of the face's Si–O bonds", "note": "By r²SCAN+rVV10 at 150 °C its product mostly falls back, so its rate rests on the assumed further step, and would be higher if that is quicker.", "vibrations": "calculated", "over_its_transition_state_from_the_bound_molecule": {"log10_prefactor_per_second_at_250_C": 11.4, "arrhenius_activation_energy_eV_at_250_C": {"r²SCAN+rVV10": 1.37, "rev-vdW-DF2": 1.4, "optB88-vdW": 1.45, "HSE06-D3(BJ)": 1.38, "ωB97M-V": 1.54}, "log10_rate_constant_per_second": {"r²SCAN+rVV10": [-4.9, -1.8, 0.3, 1.9], "rev-vdW-DF2": [-5.2, -2.0, 0.1, 1.7], "optB88-vdW": [-5.8, -2.5, -0.3, 1.4], "HSE06-D3(BJ)": [-5.0, -1.9, 0.3, 1.8], "ωB97M-V": [-6.9, -3.4, -1.0, 0.7], "spread": [2.0, 1.6, 1.3, 1.2]}}, "log10_reverse_rate_constant_per_second": {"r²SCAN+rVV10": [0.6, 3.0, 4.7, 5.8], "rev-vdW-DF2": [2.4, 4.5, 5.9, 6.9], "optB88-vdW": [1.7, 3.9, 5.4, 6.5], "HSE06-D3(BJ)": [0.3, 2.8, 4.5, 5.7], "ωB97M-V": [-1.4, 1.4, 3.3, 4.7], "spread": [3.8, 3.1, 2.6, 2.2]}, "log10_rate_of_first_reaching_its_product_per_site_per_second": {"r²SCAN+rVV10": [-10.7, -8.6, -7.2, -6.1], "rev-vdW-DF2": [-11.0, -8.9, -7.4, -6.3], "optB88-vdW": [-10.2, -8.3, -6.9, -5.9], "HSE06-D3(BJ)": [-9.8, -7.9, -6.6, -5.6], "ωB97M-V": [-12.8, -10.3, -8.6, -7.4], "spread": [3.0, 2.4, 2.0, 1.8]}, "log10_rate_per_site_per_second_if_it_were_the_only_reaction": {"r²SCAN+rVV10": [-11.4, -11.6, -11.8, -12.0], "rev-vdW-DF2": [-13.4, -13.4, -13.3, -13.2], "optB88-vdW": [-11.9, -12.1, -12.3, -12.4], "HSE06-D3(BJ)": [-10.3, -10.7, -11.1, -11.3], "ωB97M-V": [-12.8, -11.8, -11.9, -12.1], "spread": [3.1, 2.7, 2.2, 1.9]}}]}, "run_times": ["placing of the adsorbate's starts, by geometry alone: 2 s on 4 vCPUs (Intel Xeon).", "relaxations with a learned potential, and not DFT, 2 runs (115 atoms): 1 to 22 s each on one shared H100.", "anneals by molecular dynamics, and relaxations with a learned potential, and not DFT, 3 runs (112 to 115 atoms): 16 to 74 s each on one shared H100.", "search for poses with the learned potential PET-MAD-S 1.6.0 and D3 (115 atoms): 1,208 s on 16 vCPUs (AMD EPYC).", "r²SCAN+rVV10 relaxation, with the learned potential PET-MAD choosing the steps, 13 runs (109 to 115 atoms): 36 to 128 s each on 16 vCPUs (AMD EPYC, Intel Xeon).", "r²SCAN+rVV10 single point, with a search for lower electronic states, 14 runs (109 to 115 atoms): 43 to 191 s each on 16 vCPUs (AMD EPYC, Intel Xeon).", "r²SCAN+rVV10 relaxation of a molecule in the DFT code, with the learned potential PET-MAD choosing the steps, 2 runs (3 to 6 atoms): 29 to 42 s each on 8 vCPUs (Intel Xeon).", "r²SCAN+rVV10 single point of a molecule in the DFT code, with a search for lower electronic states, 2 runs (3 to 6 atoms): 34 to 37 s each on 8 vCPUs (Intel Xeon).", "search for the step's paths with the learned potential PET-MAD and D3(BJ), 2 runs (115 atoms): 1,824 to 3,068 s each on 32 vCPUs (AMD EPYC, Intel Xeon).", "first guesses at the step's saddles with the learned potential PET-MAD and D3(BJ), 2 runs (115 atoms): 350 to 487 s each on 16 vCPUs (AMD EPYC, Intel Xeon).", "searches for saddles and their ends with a learned potential, and not DFT, 6 runs (115 atoms): 28 to 141 s each on one shared H100.", "turning groups about their bonds, with no energies, 2 runs: 2 to 3 s each on 4 vCPUs (AMD EPYC).", "checks of the proposed structures with the learned potential PET-MAD and D3(BJ), 2 runs (115 atoms): 118 to 182 s each on 8 vCPUs (AMD EPYC).", "r²SCAN+rVV10 search for saddles and their ends in the DFT code, with the learned potential PET-MAD choosing the steps, 2 runs (115 atoms): 427 to 480 s each on 32 vCPUs (AMD EPYC).", "rev-vdW-DF2 single point of a molecule in the DFT code, with a search for lower electronic states, 2 runs (3 to 6 atoms): 11 to 13 s each on 8 vCPUs (AMD EPYC).", "optB88-vdW single point of a molecule in the DFT code, with a search for lower electronic states, 2 runs (3 to 6 atoms): 12 to 13 s each on 8 vCPUs (AMD EPYC).", "HSE06-D3(BJ) single point of a molecule in the DFT code, with a search for lower electronic states, 2 runs (3 to 6 atoms): 15 to 31 s each on 8 vCPUs (AMD EPYC, Intel Xeon).", "ωB97M-V single point of a molecule in the DFT code, with a search for lower electronic states, 2 runs (3 to 6 atoms): 38 to 101 s each on 8 vCPUs (AMD EPYC, Intel Xeon).", "rev-vdW-DF2 single point, with a search for lower electronic states, 2 runs (109 to 115 atoms): 36 to 116 s each on 16 vCPUs (AMD EPYC, Intel Xeon).", "optB88-vdW single point, with a search for lower electronic states, 2 runs (109 to 115 atoms): 33 to 37 s each on 16 vCPUs (AMD EPYC).", "HSE06-D3(BJ) single point, with a search for lower electronic states (109 atoms): 15 s on one H200.", "ωB97M-V single point, with a search for lower electronic states (109 atoms): 31 s on one H200.", "rev-vdW-DF2 single points on 3 structures in the DFT code, with a search for lower electronic states (115 atoms): 337 s on 16 vCPUs (Intel Xeon).", "optB88-vdW single points on 3 structures in the DFT code, with a search for lower electronic states (115 atoms): 383 s on 16 vCPUs (Intel Xeon).", "HSE06-D3(BJ) single points on 3 structures in the DFT code, with a search for lower electronic states (115 atoms): 43 s on one H100.", "ωB97M-V single points on 3 structures in the DFT code, with a search for lower electronic states (115 atoms): 82 s on one H100.", "rev-vdW-DF2 single points on 4 structures in the DFT code, with a search for lower electronic states (115 atoms): 519 s on 16 vCPUs (Intel Xeon).", "optB88-vdW single points on 4 structures in the DFT code, with a search for lower electronic states (115 atoms): 397 s on 16 vCPUs (Intel Xeon).", "HSE06-D3(BJ) single points on 4 structures in the DFT code, with a search for lower electronic states (115 atoms): 55 s on one H100.", "ωB97M-V single points on 4 structures in the DFT code, with a search for lower electronic states (115 atoms): 111 s on one H100.", "r²SCAN+rVV10 force constants by finite differences in the DFT code, 9 runs (109 to 115 atoms): 106 to 791 s each on 16 vCPUs (AMD EPYC, Intel Xeon).", "r²SCAN+rVV10 force constants by finite differences in the DFT code (6 atoms): 176 s on 8 vCPUs (Intel Xeon).", "HSE06-D3(BJ) single point, with a search for lower electronic states (115 atoms): 652 s on 16 vCPUs (Intel Xeon).", "ωB97M-V single point, with a search for lower electronic states (115 atoms): 907 s on 16 vCPUs (Intel Xeon)."]}